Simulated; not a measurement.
{"formula": "Ba2PdAl7", "space_group": "P-4m2", "property": "electric field gradients and quadrupole couplings", "method": {"name": "r²SCAN", "program": "our DFT code", "known_error": "In our tests on 74 crystals, 83 quadrupole couplings of various elements lay typically 10% from the measured ones, and within 25% four times in five, though small ones can be far off."}, "notes": ["The gradients are for atoms at rest. Vzz is the tensor's principal value of largest size. A coupling is the size of eQVzz/h, for the isotope's tabulated quadrupole moment Q (Stone, IAEA, INDC(NDS)-0833, 2021). A site's number counts its element's sites in the structure's order.", "The gradient at Pd is what is left of large parts that cancel. In our repeats of gradients over 0.3 × 10²¹ V/m² that passed our other checks, our DFT code's and VASP's sizes differed by over a quarter at 3 of 36 sites of Pd and 12 of 55 of Pt."], "caution": "Some of these results are doubtful; see the notes after them.", "values": {"sites": {"Ba": {"Vzz_1e21_V_per_m2": -1.89, "asymmetry": 0.41, "isotope": "137Ba", "quadrupole_coupling_size_MHz": 10.8, "highest_NQR_line_MHz": 5.56}, "Pd": {"Vzz_1e21_V_per_m2": 1.5, "asymmetry": 0.0, "isotope": "105Pd", "quadrupole_coupling_size_MHz": 24.0, "highest_NQR_line_MHz": 7.21}, "Al1": {"Vzz_1e21_V_per_m2": -1.68, "asymmetry": 0.0, "Vzz_axis": "along c", "isotope": "27Al", "quadrupole_coupling_size_MHz": 5.96, "highest_NQR_line_MHz": 1.79}, "Al2": {"Vzz_1e21_V_per_m2": -2.17, "asymmetry": 0.0, "Vzz_axis": "along c", "isotope": "27Al", "quadrupole_coupling_size_MHz": 7.7, "highest_NQR_line_MHz": 2.31}, "Al3": {"Vzz_1e21_V_per_m2": -1.95, "asymmetry": 0.0, "Vzz_axis": "along c", "isotope": "27Al", "quadrupole_coupling_size_MHz": 6.91, "highest_NQR_line_MHz": 2.07}, "Al4": {"Vzz_1e21_V_per_m2": -0.21, "asymmetry": 0.27, "Vzz_axis": "along c (towards a neighbouring Al)", "isotope": "27Al", "quadrupole_coupling_size_MHz": 0.76, "highest_NQR_line_MHz": 0.225}, "Al5": {"Vzz_1e21_V_per_m2": -0.69, "asymmetry": 0.32, "Vzz_axis": "at right angles to c", "isotope": "27Al", "quadrupole_coupling_size_MHz": 2.44, "highest_NQR_line_MHz": 0.719}}}, "structure": {"cell": {"a": 4.527, "c": 11.253}, "sites": [["Ba", "2g", 0, 0.5, 0.2478], ["Pd", "1a", 0, 0, 0], ["Al", "1b", 0.5, 0.5, 0], ["Al", "1c", 0.5, 0.5, 0.5], ["Al", "1d", 0, 0, 0.5], ["Al", "2g", 0, 0.5, 0.6347], ["Al", "2g", 0, 0.5, 0.8823]], "relaxed_in": "r²SCAN", "starting_structure": "a calculated one from the Alexandria database"}, "ground_state": {"method": "r²SCAN", "program": "our DFT code", "energy_above_hull_meV_per_atom": 63, "magnetic_order": "none"}, "notes_on_the_results": {"notes": ["By Löwdin's projections, Al1's p orbital along the axis of Vzz holds 0.80 electrons, and the two across it 0.72 each on average; Al2's p orbital along the axis of Vzz holds 0.79 electrons, and the two across it 0.64 each on average; Al3's p orbital along the axis of Vzz holds 0.77 electrons, and the two across it 0.64 each on average. These counts move charge from anions to cations, so they compare only between sites with like neighbours, and to about 0.03 electron. In our tests an imbalance of under 0.2 electron followed the gradient poorly.", "At Ba and Pd, a coarser mesh of k-points may change the gradient by up to a quarter, or by 0.04 × 10²¹ V/m² where it is small."]}, "run_times": {"this_property": ["Our DFT code, r²SCAN single point with electric field gradients (10 atoms, 1,620 k-points): 14 s on 16 vCPUs (AMD EPYC).", "Our DFT code, r²SCAN single point with electric field gradients (10 atoms, 784 k-points): 23 s on 4 vCPUs (AMD EPYC).", "Our DFT code, r²SCAN single point (10 atoms, 384 k-points): 18 s on 4 vCPUs (AMD EPYC).", "Together these used 6.5 vCPU-minutes."]}}